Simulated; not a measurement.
{"formula": "V3W2Cr", "space_group": "Cmmm", "property": "Bader charges", "method": {"name": "r²SCAN, with Bader's analysis of the density", "program": "our DFT code", "known_error": "In our tests on over 100 crystals, our DFT code's and VASP's mean charges of an element differed by 0.01 e in the median, and by about 0.3 e at most, in perchlorates, where our DFT code's match a calculation with all the electrons."}, "notes": ["Sites are numbered by element in the order of the structure's list, and are given only where an element's atoms differ by 0.05 e or more.", "A Bader charge is not an oxidation state: in a salt it's usually smaller, and in an alloy it also counts how the atoms share the space.", "Our own script averages the atoms' charges, and gives any maximum of the density on a bond between two like atoms of a non-metal or metalloid to those atoms.", "Electrons between the atoms, as in an electride, count as an atom's unless the density has a maximum there.", "The values leave out spin–orbit coupling.", "The remaining notes are on the crystal's structure and ground state.", "r²SCAN puts the magnetic metals Cr, Fe and Co too low in energy beside many of their compounds, so one that has been made can seem unstable, most of all where that element is among its competing phases.", "r²SCAN can give a metal moments that are too large, or that the real one lacks, and can choose the wrong order."], "structure": {"cell": {"a": 4.286, "b": 12.898, "c": 3.03}, "sites": [["V", "2a", 0, 0, 0], ["V", "4i", 0, 0.3355, 0], ["W", "4j", 0, 0.1654, 0.5], ["Cr", "2c", 0.5, 0, 0.5]], "relaxed_in": "r²SCAN", "starting_structure": "a calculated one from the Alexandria database"}, "values": {"mean_charges_e": {"V": 0.66, "W": -0.91, "Cr": -0.15}, "charges_of_unlike_sites_e": {"V1": 0.61, "V2": 0.68}, "mean_basin_volumes_Å3": {"V": 10.6, "W": 19.1, "Cr": 13.6}}, "ground_state": {"method": "r²SCAN", "program": "our DFT code", "energy_above_hull_meV_per_atom": 41, "magnetic_order": "antiferromagnetic"}, "run_times": {"this_property": ["Our DFT code, r²SCAN single point with Bader charges (12 atoms, 540 k-points, spin-polarised): 42 s on 16 vCPUs (AMD EPYC)."]}}